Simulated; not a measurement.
{"formula": "C12H9CoO4", "space_group": "C2/c", "property": "Bader charges", "method": {"name": "r²SCAN+rVV10, with Bader's analysis of the density", "program": "our DFT code", "known_error": "In our tests on over 100 crystals, our DFT code's and VASP's mean charges of an element differed by 0.01 e in the median, and by about 0.3 e at most, in perchlorates, where our DFT code's match a calculation with all the electrons."}, "notes": ["Sites are numbered by element in the order of the structure's list, and are given only where an element's atoms differ by 0.05 e or more.", "A Bader charge is not an oxidation state: in a salt it's usually smaller, and in an alloy it also counts how the atoms share the space.", "Our own script averages the atoms' charges, and gives any maximum of the density on a bond between two like atoms of a non-metal or metalloid to those atoms.", "The remaining notes are on the crystal's structure and ground state.", "The gap in r²SCAN+rVV10 is typically 20 to 30% too narrow, by our tests."], "values": {"mean_charges_e": {"Co": 0.81, "H": 0.21, "C": 0.19, "O": -1.25}, "charges_of_unlike_sites_e": {"H1": 0.65, "H2": 0.17, "H3": 0.15, "H4": 0.13, "H5": 0.15, "C1": -0.13, "C2": -0.12, "C3": -0.12, "C4": -0.12, "C5": 1.77, "C6": -0.11}, "mean_basin_volumes_Å3": {"Co": 9.7, "H": 5.2, "C": 9.1, "O": 17.5}}, "structure": {"cell": {"a": 7.208, "b": 10.742, "c": 12.162, "beta": 94.15}, "sites": [["Co", "4c", 0.25, 0.25, 0], ["H", "4e", 0, 0.0463, 0.25], ["H", "8f", 0.0409, 0.2791, 0.3657], ["H", "8f", 0.1159, 0.2298, 0.5844], ["H", "8f", 0.1297, 0.3586, 0.8042], ["H", "8f", 0.1546, 0.0084, 0.0529], ["C", "8f", 0.0152, 0.2953, 0.5482], ["C", "8f", 0.025, 0.3203, 0.0662], ["C", "8f", 0.1129, 0.365, 0.8915], ["C", "8f", 0.1771, 0.4064, 0.0763], ["C", "8f", 0.22, 0.0547, 0.8181], ["C", "8f", 0.2299, 0.4345, 0.9679], ["O", "8f", 0.116, 0.0424, 0.3269], ["O", "8f", 0.2372, 0.1154, 0.7336]], "relaxed_in": "r²SCAN+rVV10", "starting_structure": "a measured one from the Crystallography Open Database"}, "ground_state": {"method": "r²SCAN+rVV10", "program": "our DFT code", "energy_above_hull_meV_per_atom": 222, "magnetic_order": "none"}, "notes_on_the_results": {"notes": ["The remaining notes are on the crystal's structure and ground state.", "Its volume ends 6% smaller than in the measured structure from which it began. The calculation leaves out thermal and zero-point expansion."]}, "run_times": {"this_property": ["Our DFT code, r²SCAN+rVV10 single point with Bader charges (52 atoms, 100 k-points): 37 s on 16 vCPUs (AMD EPYC)."]}}